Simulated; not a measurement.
{"formula": "Ra2Rh3O8", "space_group": "P-1", "property": "relaxed structure and formation energy", "method": {"name": "r²SCAN", "program": "dft", "known_error": "On oxides and halides in our tests, it missed measured formation enthalpies by 0.07 eV per atom and volumes by 1% on average."}, "notes": ["A learned potential took the relaxation's first steps, and DFT finished it. No distortion of lower symmetry was looked for, except any that an order of spins or orbitals brings, so the crystal may be unstable against one.", "The values with spin–orbit coupling rest on a further run, with no atom moved and the spins started along c. All the others leave it out.", "The hull is built from a list of measured and predicted phases of these elements, in the same method. Most of those were relaxed by a learned potential and then loosely by DFT, which in a few left the potential's cell as it was.", "In our tests the cohesive energies of 22 transition metals missed by 0.4 eV per atom on average, and a compound carries its elements' errors in proportion.", "A label such as Rh1 counts that element's sites, in the structure's order.", "The formation energy is relative to bcc Ra, fcc Rh and O₂ molecules.", "Nearly all the compounds of Ra from which the hull is built are copies of like elements' compounds, so a missing competing phase is likelier than usual.", "Radium has no stable isotope, so this crystal is radioactive.", "Its gap is called direct or indirect in the zone of the magnetic cell, which is twice as large as the crystal's primitive cell and folds its bands.", "The magnetic orders were compared without spin–orbit coupling, which is strong on Rh, and can change which is lowest.", "r²SCAN can choose the wrong magnetic order, or give one to a crystal that really has none."], "caution": "Some of these results are doubtful; see the notes after them.", "values": {"formation_energy_eV_per_atom": -1.548, "energy_above_hull_meV_per_atom": 71, "cohesive_energy_eV_per_atom": 4.78, "band_gap_eV": 0.31, "gap_is_direct": false, "least_direct_gap_eV": 0.42, "density_g_per_cm3": 7.41, "volume_Å3_per_atom": 15.32, "magnetic_order": "antiferromagnetic", "kind_of_order_is_decided_in_this_method": true, "net_moment_μB_per_formula_unit": 0.0, "formation_energy_with_spin_orbit_eV_per_atom": -1.554, "band_gap_with_spin_orbit_eV": 0.3, "dimensions_of_bonding": 3, "is_polar": false, "nearest_neighbours_Å": {"Rh–O": 1.94, "Ra–O": 2.59}, "neighbours": {"Ra": "6 O at 2.59 to 2.90 Å [distorted RaO₆ trigonal prism; 1 more O at 3.54 Å]", "Rh1 and Rh2": "6 O at 1.94 to 2.10 Å [RhO₆ octahedron, angles 76 to 104°]", "O1 and O2": "2 Rh at 1.95 to 2.00 Å (105 to 106° apart) and 2 Ra at 2.59 to 2.90 Å", "O3": "3 Rh (1 at 2.07 and 2 at 2.10 Å) and 1 Ra at 2.70 Å", "O4": "2 Rh at 1.94 and 2.02 Å (104° apart) and 1 Ra at 2.59 Å"}, "shortest_distances_of_other_pairs_Å": {"Rh–Rh": 3.11, "Ra–Rh": 3.65, "Ra–Ra": 3.83}, "lowest_mixture_of_other_formulas": [{"formula": "RaRhO3", "space_group": "P6_3/mmc", "share_of_atoms": 0.769, "formation_energy_eV_per_atom": -1.818, "structure_is_by_analogy": true}, {"formula": "RhO2", "space_group": "P4_2/mnm", "share_of_atoms": 0.231, "formation_energy_eV_per_atom": -0.956, "structure_is_from": "the Materials Project"}], "energy_above_that_mixture_meV_per_atom": 71}, "structure": {"cell": {"a": 5.396, "b": 6.32, "c": 6.848, "alpha": 115.08, "beta": 107.53, "gamma": 90.51}, "sites": [["Ra", "2i", 0.1791, 0.7136, 0.4368], ["Rh", "1a", 0, 0, 0], ["Rh", "2i", 0.4964, 0.2528, 0.998], ["O", "2i", 0.1164, 0.701, 0.8384], ["O", "2i", 0.1276, 0.1222, 0.8182], ["O", "2i", 0.401, 0.0782, 0.1738], ["O", "2i", 0.4841, 0.5799, 0.1922]], "relaxed_in": "r²SCAN", "before_relaxation": {"source": "a guess, made by putting other elements into another crystal's structure, with its cell estimated from like compounds, by learned potentials and a fit to DFT's volumes", "space_group": "C2/m", "cell": {"a": 12.077, "b": 6.292, "c": 5.496, "beta": 110.74}, "sites": [["Ra", "4i", 0.287, 0, 0.8085], ["Rh", "2a", 0, 0, 0], ["Rh", "4h", 0, 0.2516, 0.5], ["O", "4i", 0.0926, 0, 0.4002], ["O", "4i", 0.3969, 0, 0.4948], ["O", "8j", 0.0885, 0.2148, 0.8773]]}}, "notes_on_the_results": {"notes": ["The crystal's relaxation began in space group C2/m with 13 atoms in the primitive cell, and didn't keep that symmetry.", "Through its 6 O, Ra shares edges with 2 Ra and 3 Rh, and corners with 7 Rh. Through its 6 O, Rh1 shares edges with 2 Ra and 4 Rh, and corners with 6 Ra. Through its 6 O, Rh2 shares edges with 2 Ra and 4 Rh, and corners with 4 Ra.", "Another structure of this formula, one built by analogy with a form of Ba₂Rh₃O₈, in space group C2/m, lies 2 meV per atom above the crystal, which counts as a tie, and has nearly the same volume.", "Against the structure on which the magnetic orders were first compared, the lowest one's relaxation strains the crystal by up to 2.3% and shifts atoms by up to 0.10 Å.", "Without a U, the gap in r²SCAN of a compound with moments on an open d shell can be several times too narrow."]}, "run_times": {"relaxation_and_ground_state": ["The learned potential PET-MAD, first guess at the structure, which DFT may not use (13 atoms): 14 s on 4 vCPUs (AMD EPYC).", "r²SCAN single point, 3 runs (13 atoms): from 19 s (147 k-points, light settings) to 63 s (48 k-points, spin-polarised) on 4 vCPUs (Intel Xeon), summing to 2.4 min.", "r²SCAN single point, 24 runs (spin-polarised): from 20 s (13 atoms, 144 k-points, light settings) to 3.2 min (26 atoms, 120 k-points) on 16 vCPUs (Intel Xeon), summing to 32 min.", "r²SCAN relaxation, 6 runs (spin-polarised): from 2.8 min (13 atoms, 216 k-points, 8 steps) to 16 min (26 atoms, 120 k-points, 11 steps) on 16 vCPUs (Intel Xeon), summing to 43 min.", "r²SCAN single point with band energies, 3 runs (26 atoms, spin-polarised): from 38 s (32 k-points, bands at 15 k-points) to 3.1 min (120 k-points, bands at 193 k-points) on 16 vCPUs (Intel Xeon), summing to 5.8 min.", "r²SCAN+SOC single point with band energies (26 atoms, 32 k-points, bands at 15 k-points): 8.7 min on 16 vCPUs (Intel Xeon).", "Together these used 24 vCPU-hours."]}}